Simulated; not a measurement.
{"property": "hyperfine couplings of a paramagnetic defect, as ESR and ENDOR would see them", "host": "hexagonal La₂O₃", "formula": "La2O3", "defect": "Zn on a site of La", "symbol": "Zn_La", "charge": 1, "spin_S": "1", "method": "Every coupling is calculated by DFT, and not measured, in the plane-wave PAW program VASP 6.6.1 (a patched build), with the tensors as in Szász, Hornos, Marsman and Gali (Phys. Rev. B 88, 075202). Each is under its method's name: the screened hybrid HSE06; DD-PBE0, an unscreened hybrid with a share of 1/ε∞ = 0.225 of exact exchange (with ε∞ from r²SCAN in our DFT code); the meta-GGA r²SCAN; or the GGA PBEsol. With less exact exchange a trapped carrier tends to spread further. The cell has 120 sites, on r²SCAN's lattice from our DFT code, with the Γ point alone, a cutoff of 400 eV and the PAW files La_GW, O and Zn_GW. The starting structure and the spin came from an earlier search over sites, shapes and spins, in r²SCAN and HSE06 in our DFT code. HSE06 relaxed it at that spin, aiming at forces under 0.05 eV/Å. Each method was then made self-consistent at that one structure and spin, from HSE06's orbitals. The contact term includes VASP's perturbative term for the core's polarisation at O, which VASP finds with a GGA's potential in every method. It leaves out the frozen core's polarisation at La and Zn. No quadrupole coupling is given for La, as the field gradient there depends too much on the PAW file or on spin–orbit coupling. No zero-field splitting is given, since this method can't give one for spins on heavier atoms or on separate anions. The calculation is scalar-relativistic, with no spin–orbit coupling, and so has no g shift and no orbital term. It has no vibrations either. Nuclear spins, moments and abundances are from EasySpin's table, after Stone (IAEA INDC(NDS)-0658 and 0650). For Zn the quadrupole moment is from Stone's later table (INDC(NDS)-0833).", "lab_check": "For nuclei other than transition-metal guests' own, the method passed its check against 73 measured couplings of 45 centres: HSE06's median error in a coupling's size was 7%, with 65 within 30%. DD-PBE0's was 7%, r²SCAN's 10% and PBEsol's 19%. HSE06's median error in 16 measured quadrupole couplings' sizes was 8%, and 58 of 71 centres had the point group of their source's model. Signs weren't checked, and many of the measured values were read from abstracts or from others' tables. Another 8 measured centres have no finished calculation.", "known_error": "In tests in HSE06 on a few centres, the largest coupling of the atom with the most spin changed by up to 7% in a cell twice as large (5 centres, in SiC, AlN, Si₃N₄ and HfO₂), by up to 3% with a higher cutoff and finer grids (9 centres), and by under 1% when relaxed further (10). In the first two of those tests, weaker couplings changed by up to 11% and 6%. All of those were at the Γ point. For five more centres in smaller cells of InGaZnO₄, In₂O₃ and ZnO, three of them at a mean-value point, the higher cutoff and finer grids changed none by over 4%. In narrower gaps the spin reaches further, and the errors are larger: for Se⁺ in Si, in PBEsol, 512 sites on a mesh changed the nearest Si's coupling by about 20%, and a weaker one by over a factor of two. Each PAW file was tested on a few small radicals or free ions, against all-electron X2C in PySCF in the same functional, with the coupling's operator by our own code. Each isotope below has VASP's error in a for the worst test with s-like spin, and for the worst with pure p or d spin, whose a comes from polarisation alone, where there was such a test. Those errors are percentages of the all-electron HSE06 value, and a positive one lies on the side away from zero. With p or d spin, much of r²SCAN's and PBEsol's difference from HSE06 in a is this error in the core's treatment, so b and the atoms' spins compare the functionals more fairly. The field gradients weren't tested in that way. Quadrupole couplings of B, Zn, Ga, Ge and In may be somewhat off. Searching 47 defects again, with three times the random moves, found a state that was over 0.1 eV lower at 5 of their 154 stable charges (3%), all in oxides.", "definitions": "Couplings are for H = S·A·I, with the state's whole spin S, and include the sign of the isotope's magnetic moment. The isotropic part a is the contact term. The axial part b is half of the dipolar principal value of largest size, so an axial tensor has a + 2b along its axis and a − b across it. At g = 2, 28.0 MHz splits a line by 1 mT. Vzz is the electric field gradient's principal value of largest size, and η is |Vxx − Vyy|/|Vzz|. In the methods other than HSE06, b and Vzz are from the principal values whose axes lie nearest to HSE06's. An atom's spin is the net spin, in electrons, of all the space that is nearer to it than to any other atom, so a vacancy's is shared among its neighbours. The parts by angular momentum are those within its PAW sphere, which misses much of a diffuse orbital and can take in some of a neighbour's. Places are in Å from the defect's middle. They and the axes are in the Cartesian frame of the primitive cell below. A small v is a vacancy.", "notes": ["The search met a lower state, at this charge or another, in which the host had rearranged further or another defect had formed. That state wasn't taken as a start."], "structure_in_HSE06": {"in_words": "One Zn lies 0.73 Å from a 7-fold site of La, with 4 O at 2.00 to 2.09 Å.", "atoms_as_element_x_y_z_spin": ["Zn 0.00 0.00 0.00 -0.01", "O 0.05 -2.00 0.10 0.02", "O -1.72 1.03 0.09 0.02", "O 1.72 1.01 0.18 0.07", "O 0.01 0.01 -2.09 0.00", "La 0.01 -2.28 -2.43 0.00", "La -1.99 1.14 -2.43 0.00", "O 2.07 -1.21 2.33 0.89", "O -0.02 2.40 2.33 0.89", "La 2.00 1.16 -2.43 0.00", "O -2.23 -1.29 2.41 0.00"]}, "spin_on_all_atoms_by_element": {"HSE06": {"La": -0.02, "O": 2.02, "Zn": -0.01}, "DD-PBE0": {"La": -0.02, "O": 2.02, "Zn": -0.01}, "r²SCAN": {"La": -0.03, "O": 2.03, "Zn": -0.01}, "PBEsol": {"La": -0.02, "O": 2.02, "Zn": 0.0}}, "isotopes": {"⁶⁷Zn": {"I": "5/2", "γ/2π_MHz/T": 2.669, "Q_barn": 0.122, "natural_abundance_percent": 4.1, "tests_on_radicals": {"with s-like spin": {"all_electron_a_in_HSE06_MHz": 577, "VASP's_error_percent": {"HSE06": -2, "r²SCAN": -1, "PBEsol": 0}}, "VASP's_error_in_b_in_HSE06_percent": 3}}, "¹⁷O": {"I": "5/2", "γ/2π_MHz/T": -5.774, "Q_barn": -0.0256, "natural_abundance_percent": 0.038, "tests_on_radicals": {"with s-like spin": {"all_electron_a_in_HSE06_MHz": -275, "VASP's_error_percent": {"HSE06": 3, "r²SCAN": 15, "PBEsol": 6}}, "with pure p spin": {"all_electron_a_in_HSE06_MHz": -58.8, "VASP's_error_percent": {"HSE06": 5, "r²SCAN": 69, "PBEsol": 19}}, "VASP's_error_in_b_in_HSE06_percent": 2}}, "¹³⁹La": {"I": "7/2", "γ/2π_MHz/T": 6.061, "Q_barn": 0.2, "natural_abundance_percent": 99.91, "tests_on_radicals": {"with pure d spin": "none", "with s-like spin": {"all_electron_a_in_HSE06_MHz": 2920, "VASP's_error_percent": {"HSE06": -8, "r²SCAN": -11, "PBEsol": -17}}, "VASP's_error_in_b_in_HSE06_percent": -2}}}, "about_the_shells": "No symmetry was imposed on the runs. The approximate point group has those of the crystal's operations that keep the nearby atoms within 0.07 Å (0.2 Å in a flexible network, if its bonds match), and the main spins and their couplings within 15%, in HSE06 or on a mesh if one was run. Spins and tensors are averaged over it, since the supercell and its k-point often have less symmetry than the defect. Where they split like nuclei by more than that, the group found is too low. A shell is the nuclei of one element that lie about as far from the defect's middle and whose principal values match within about 5% of the largest, by symmetry or by chance. Its values are their mean, and its place, neighbours and axis are those of one of them. Only the defect's own atoms, those with the most spin and the most strongly coupled are given, and none that lies nearly as close to the defect's image in the next cell. The values are for one frozen structure, whose spin can be gathered on fewer atoms than ESR finds. A real centre that hops or tunnels between like distortions shows their average, and one on another of the host's sites may differ.", "approximate_point_group": "Cs", "shells": [{"nucleus": "⁶⁷Zn", "count": 1, "role": "the defect's own", "place_Å": "0.00 0.00 0.00", "from_the_nearest_atom_with_the_most_spin_Å": 3.34, "neighbours": "4 O at 2.00 to 2.09 Å", "spin_on_each_atom": {"HSE06": -0.005, "DD-PBE0": -0.005, "r²SCAN": -0.006, "PBEsol": -0.004}, "spin_in_its_sphere_in_HSE06": {"s": -0.001, "p": -0.002, "d": 0.001}, "isotropic_a_MHz": {"HSE06": -2.23, "DD-PBE0": -2.11, "r²SCAN": -2.1, "PBEsol": -2.38}, "axial_b_MHz": {"HSE06": 0.04, "DD-PBE0": 0.05, "r²SCAN": 0.07, "PBEsol": 0.02}, "principal_values_in_HSE06_MHz": [-2.29, -2.25, -2.14], "quadrupole_coupling_eQVzz/h_MHz": {"HSE06": 17.7, "DD-PBE0": 17.7, "r²SCAN": 17.4, "PBEsol": 16.8}, "η_in_HSE06": 0.11}, {"nucleus": "¹⁷O", "count": 2, "role": "the one with the most spin in HSE06", "place_Å": "2.07 -1.21 2.33", "neighbours": "5 La at 2.70 to 2.78 Å and 4 O at 2.95 to 3.11 Å", "spin_on_each_atom": {"HSE06": 0.887, "DD-PBE0": 0.877, "r²SCAN": 0.789, "PBEsol": 0.58}, "spin_in_its_sphere_in_HSE06": {"s": 0.012, "p": 0.692}, "isotropic_a_MHz": {"HSE06": -19.8, "DD-PBE0": -19.1, "r²SCAN": -42.9, "PBEsol": -9.85}, "core's_part_of_a_in_HSE06_MHz": 54.0, "axial_b_MHz": {"HSE06": -62.7, "DD-PBE0": -62.2, "r²SCAN": -56.8, "PBEsol": -40.0}, "principal_values_in_HSE06_MHz": [-145, 43.1, 42.7], "axis_of_b_in_HSE06": "0.50 -0.41 0.76", "quadrupole_coupling_eQVzz/h_MHz": {"HSE06": -15.9, "DD-PBE0": -15.7, "r²SCAN": -14.1, "PBEsol": -9.49}, "η_in_HSE06": 0.02}, {"nucleus": "¹³⁹La", "count": 2, "place_Å": "0.02 4.68 3.78", "from_the_nearest_atom_with_the_most_spin_Å": 2.7, "neighbours": "7 O at 2.30 to 2.70 Å", "spin_on_each_atom": {"HSE06": 0.011, "DD-PBE0": 0.011, "r²SCAN": 0.01, "PBEsol": 0.01}, "spin_in_its_sphere_in_HSE06": {"s": 0.001, "p": 0.009, "d": -0.003, "f": 0.003}, "isotropic_a_MHz": {"HSE06": -4.46, "DD-PBE0": -5.99, "r²SCAN": -2.68, "PBEsol": -12.3}, "axial_b_MHz": {"HSE06": 12.7, "DD-PBE0": 12.8, "r²SCAN": 13.5, "PBEsol": 10.8}, "principal_values_in_HSE06_MHz": [21.0, -17.2, -17.2], "axis_of_b_in_HSE06": "0.00 0.83 0.55"}, {"nucleus": "¹³⁹La", "count": 1, "place_Å": "1.99 1.15 3.77", "from_the_nearest_atom_with_the_most_spin_Å": 2.76, "neighbours": "7 O at 2.34 to 2.77 Å", "spin_on_each_atom": {"HSE06": -0.009, "DD-PBE0": -0.01, "r²SCAN": -0.011, "PBEsol": -0.01}, "spin_in_its_sphere_in_HSE06": {"p": -0.001, "d": -0.004, "f": -0.001}, "isotropic_a_MHz": {"HSE06": -10.9, "DD-PBE0": -10.6, "r²SCAN": -11.6, "PBEsol": -7.83}, "axial_b_MHz": {"HSE06": 0.84, "DD-PBE0": 0.85, "r²SCAN": 0.91, "PBEsol": 0.57}, "principal_values_in_HSE06_MHz": [-12.1, -11.4, -9.21], "axis_of_b_in_HSE06": "0.67 0.39 -0.63"}, {"nucleus": "¹⁷O", "count": 1, "place_Å": "1.72 1.01 0.18", "from_the_nearest_atom_with_the_most_spin_Å": 3.1, "neighbours": "1 Zn at 2.00 Å and 3 La at 2.45 to 2.63 Å", "spin_on_each_atom": {"HSE06": 0.068, "DD-PBE0": 0.073, "r²SCAN": 0.107, "PBEsol": 0.15}, "spin_in_its_sphere_in_HSE06": {"s": 0.002, "p": 0.064}, "isotropic_a_MHz": {"HSE06": -4.37, "DD-PBE0": -4.16, "r²SCAN": -7.28, "PBEsol": -3.42}, "core's_part_of_a_in_HSE06_MHz": 5.16, "axial_b_MHz": {"HSE06": -3.63, "DD-PBE0": -3.81, "r²SCAN": -5.0, "PBEsol": -5.67}, "principal_values_in_HSE06_MHz": [-11.6, -3.25, 1.78], "axis_of_b_in_HSE06": "-0.45 -0.26 0.86", "quadrupole_coupling_eQVzz/h_MHz": {"HSE06": -2.72, "DD-PBE0": -2.73, "r²SCAN": -2.63, "PBEsol": -2.15}, "η_in_HSE06": 0.58}, {"nucleus": "¹³⁹La", "count": 2, "place_Å": "3.92 0.03 0.70", "from_the_nearest_atom_with_the_most_spin_Å": 2.76, "neighbours": "7 O at 2.34 to 2.80 Å", "spin_on_each_atom": {"HSE06": -0.004, "DD-PBE0": -0.004, "r²SCAN": -0.005, "PBEsol": -0.005}, "spin_in_its_sphere_in_HSE06": {"d": -0.003}, "isotropic_a_MHz": {"HSE06": -7.47, "DD-PBE0": -7.56, "r²SCAN": -8.96, "PBEsol": -8.53}, "axial_b_MHz": {"HSE06": 0.6, "DD-PBE0": 0.57, "r²SCAN": 0.67, "PBEsol": 1.27}, "principal_values_in_HSE06_MHz": [-8.62, -7.51, -6.27]}, {"nucleus": "¹³⁹La", "count": 2, "place_Å": "1.93 -3.41 0.67", "from_the_nearest_atom_with_the_most_spin_Å": 2.76, "neighbours": "7 O at 2.35 to 2.81 Å", "spin_on_each_atom": {"HSE06": -0.005, "DD-PBE0": -0.005, "r²SCAN": -0.006, "PBEsol": -0.005}, "spin_in_its_sphere_in_HSE06": {"p": -0.001, "d": -0.002}, "isotropic_a_MHz": {"HSE06": -7.04, "DD-PBE0": -6.99, "r²SCAN": -8.1, "PBEsol": -5.9}, "axial_b_MHz": {"HSE06": -0.63, "DD-PBE0": -0.62, "r²SCAN": -0.66, "PBEsol": -0.43}, "principal_values_in_HSE06_MHz": [-8.3, -6.57, -6.24], "axis_of_b_in_HSE06": "0.06 0.59 0.80"}, {"nucleus": "¹³⁹La", "count": 2, "place_Å": "-2.01 1.05 3.73", "from_the_nearest_atom_with_the_most_spin_Å": 2.79, "neighbours": "7 O at 2.34 to 2.79 Å", "spin_on_each_atom": {"HSE06": -0.005, "DD-PBE0": -0.005, "r²SCAN": -0.006, "PBEsol": -0.005}, "spin_in_its_sphere_in_HSE06": {"p": -0.001, "d": -0.002}, "isotropic_a_MHz": {"HSE06": -5.95, "DD-PBE0": -5.78, "r²SCAN": -6.16, "PBEsol": -4.25}, "axial_b_MHz": {"HSE06": -0.54, "DD-PBE0": -0.54, "r²SCAN": -0.67, "PBEsol": -0.5}, "principal_values_in_HSE06_MHz": [-7.03, -5.85, -4.97]}], "agreement_between_methods": {"about": "Each is against HSE06. The overlap is 1 − Σ|s − s′|/Σ(|s| + |s′|) over all atoms, and is 1 where their spins are the same. The counts and the mean are over the shells above that have a principal value of 5 MHz or more in HSE06, and the mean is of the changes' sizes, in the principal value whose axis lies nearest to that of HSE06's largest. DD-PBE0 has nearly HSE06's share of exact exchange in this host, so their agreement is little test.", "DD-PBE0": {"overlap_of_the_atoms'_spins": 0.99, "shells_with_the_same_sign_of_a": "7 of 7", "same_strongest_shell": true, "mean_change_in_the_largest_principal_value_percent": 2}, "r²SCAN": {"overlap_of_the_atoms'_spins": 0.9, "shells_with_the_same_sign_of_a": "7 of 7", "same_strongest_shell": true, "mean_change_in_the_largest_principal_value_percent": 17}, "PBEsol": {"overlap_of_the_atoms'_spins": 0.7, "shells_with_the_same_sign_of_a": "7 of 7", "same_strongest_shell": true, "mean_change_in_the_largest_principal_value_percent": 31}}, "host_crystal": {"space_group": "P-3m1", "primitive_cell_Å": ["3.9352 0.0000 0.0000", "-1.9676 3.4080 0.0000", "0.0000 0.0000 6.1270"], "supercell_matrix": [[2, 4, 0], [2, -2, 0], [-1, -2, -2]], "nearest_image_Å": 13.6}, "run_times": ["a rough start in PBEsol or PBEsol+U, an HSE06 relaxation, and the couplings in HSE06 and then in the three other methods, in VASP (120 atoms): 11,712 s on 16 vCPUs (Intel Xeon)."]}